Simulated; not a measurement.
{"formula": "C6H4Cl2", "space_group": "P2_1/c", "property": "effective masses", "method": {"name": "r²SCAN+rVV10 without spin–orbit coupling or phonons, as the bare bands' conductivity masses, averaged over each edge's carriers at 300 K", "program": "The DFT code and BoltzTraP2 26.3.1"}, "notes": ["A carrier's mass is the harmonic mean over directions.", "The distance to the next band is the least at one k-point, among the states within 0.1 eV of the edge.", "Coordinates of k are in the reciprocal axes of the conventional cell.", "The remaining notes are on the crystal's structure and ground state.", "In a crystal of molecules, the gap in r²SCAN+rVV10 was typically 35 to 45% narrower than by G₀W₀ in our tests."], "caution": "Some of these results are doubtful; see the notes after them.", "structure": {"cell": {"a": 3.82, "b": 5.618, "c": 13.85, "beta": 100.03}, "sites": [["C", "4e", 0.0101, 0.0669, 0.0975], ["C", "4e", 0.1496, 0.7152, 0.4776], ["C", "4e", 0.158, 0.6466, 0.5742], ["H", "4e", 0.0174, 0.1177, 0.1732], ["H", "4e", 0.2669, 0.6183, 0.9602], ["Cl", "4e", 0.3603, 0.6682, 0.1683]], "relaxed_in": "r²SCAN+rVV10", "starting_structure": "a measured one from the Crystallography Open Database"}, "values": {"electron_mass_mₑ": 2.7, "electron_masses_by_direction_mₑ": {"along b": 1.4, "at 4° from a": 2.9, "at 4° from the normal to the ab plane": 13}, "electron_density_of_states_mass_mₑ": 4.3, "effective_density_of_conduction_states_at_300_K_per_cm3": 2.2e+20, "conduction_bottom_at": "near k = (0.5, 0.44, 0)", "distance_to_the_next_conduction_band_eV": 0.0, "hole_mass_mₑ": 6.4, "hole_masses_by_direction_mₑ": {"at 23° from [101]": 3.4, "along b": 8.9, "at 29° from a": 16}, "hole_density_of_states_mass_mₑ": 14, "effective_density_of_valence_states_at_300_K_per_cm3": 1.3e+21, "valence_top_at": "near k = (0.14, 0.35, −0.31)", "distance_to_the_next_valence_band_eV": 0.0}, "ground_state": {"method": "r²SCAN+rVV10", "program": "dft", "energy_above_hull_meV_per_atom": 184, "magnetic_order": "none"}, "notes_on_the_results": {"notes": ["The remaining notes are on the crystal's structure and ground state.", "Its volume ends 9% smaller than in the measured structure from which it began. The calculation leaves out thermal and zero-point expansion."], "on_the_method": {"known_error": "We have no test on crystals of molecules or on bands as narrow as its holes', whose masses depend strongly on the functional, and whose real carriers often hop as small polarons."}}, "run_times": {"this_property": ["r²SCAN+rVV10 single point with band energies, 6 runs (24 atoms, 36 k-points): from 7 s (bands at 56 k-points) to 20 s (bands at 320 k-points) on 16 vCPUs (AMD EPYC), summing to 81 s.", "r²SCAN+rVV10 single point with band energies (24 atoms, 36 k-points, bands at 2 k-points): 7 s on 4 vCPUs (AMD EPYC).", "BoltzTraP2, band interpolation and Boltzmann transport (24 atoms, 6 bands, 600 irreducible k-points): 28 s on 4 vCPUs (AMD EPYC).", "Together these used 24 vCPU-minutes."]}}